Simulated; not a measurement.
{"material": "amorphous Sb₂₂As₂₀S₃₂Se₂₆", "family": "infrared chalcogenide glasses", "design": {"base": "S", "second": "As", "second_percent": 20, "third": "Se", "third_percent": 26, "fourth": "Sb", "fourth_percent": 22}, "nominal_atomic_percent": {"As": 20.0, "S": 32.0, "Sb": 22.0, "Se": 26.0}, "method": "A learned potential (a NEP) cooled 6 melts of about 100 atoms (starting temperature 1200 K) at 0.7 K/ps, under 0.3 GPa, and another, PET-MAD, annealed them. r²SCAN+rVV10 then relaxed each glass's atoms and volume at 0 K. The melts were cooled under a load, which was chosen to bring six trial glasses near their measured densities. So fast a quench leaves more disorder than a real glass has, and the composition may really crystallise or unmix. VASP then calculated the cells in r²SCAN+rVV10 at one k-point, without spin. A learned potential proposes how the ions follow a strain or a field, and directions in which it slides are pinned. That can leave one cell's modulus a fifth too high. The moduli are Voigt's averages, an upper bound. Neighbours are counted within 0.4 Å of the sum of their covalent radii but not across four-membered rings, and their means are over the atoms. The mean bond length averages each kind of bond's median. The formation energy is from the elements' crystals and molecules, with no correction. The electrons' responses are plain r²SCAN's. The spectrum is of independent electrons on a finer mesh, with the empty bands raised by HSE06's shift. Tauc's line is fitted where α is 100,000 to 400,000 per cm. The index is at 1550 nm, from that spectrum alone. The index leaves out the defects' absorption, below the Tauc gap or under 0.25 eV in r²SCAN. A nearly gapless cell's index can be a fifth from the others'.", "check_against_measurements": {"summary": "Against measurements on chalcogenide films and glasses, this method's mean error, and its root-mean-square error in a change, were: density 3% low and 4% (32 cases, and 1 with no value); Young's modulus 14% low and 20% (32 cases); index 7% high and 11% (18 cases); dielectric constant κ 4% high and 24% (8 cases, and 2 with no value); Tauc gap 22% low and 29% (27 cases). Over amorphous materials of all sorts, they were 1% high and 2% for 50 bond lengths, and 1% high and 13% for 53 coordination numbers. Between like materials the Tauc gap did no better than predicting no change. There were too few cases to judge dielectric constant κ. No formation energy or thermal conductivity was compared.", "properties": {"density": {"bar": "met", "least_change_taken_as_resolved": "10%"}, "Young's modulus": {"bar": "missed, with an error in a change of 20%, against a bar of 13% and 44% for predicting no change", "least_change_taken_as_resolved": "22%"}, "refractive index": {"bar": "missed, with an error in a change of 11%, against a bar of 3.5% and 22% for predicting no change", "least_change_taken_as_resolved": "13%"}, "mean bond length": {"bar": "missed, with an error in a change of 2.7% among films, against a bar of 2% and 22% for predicting no change", "least_change_taken_as_resolved": "4%"}, "mean coordination number": {"bar": "missed, with an error in a change of 13% (15% among films), against a bar of 10% and 69% for predicting no change", "least_change_taken_as_resolved": "17%"}}, "failed": {"Tauc gap, between like materials": "an error in a change of 29%, against a bar of 9% and 24% for predicting no change"}}, "remarks": ["Tauc's line is fitted to the cells' mean r²SCAN spectrum of independent electrons, raised by that much, where α is 100,000 to 400,000 cm⁻¹."], "density_g_per_cm3": {"mean": 4.292, "standard_error": 0.014, "cells": 6}, "youngs_modulus_gpa": {"mean": 18.38, "standard_error": 0.399, "cells": 6}, "refractive_index": {"mean": 2.939, "standard_error": 0.021, "cells": 4}, "static_dielectric_constant": {"mean": 19.614, "standard_error": 1.859, "cells": 4}, "tauc_gap_ev": {"mean": 1.598, "standard_error": 0.034, "cells": 4}, "mean_coordination": {"mean": 2.477, "standard_error": 0.014, "cells": 6}, "mean_bond_length_angstrom": {"mean": 2.473, "standard_error": 0.003, "cells": 6}, "formation_energy_ev_per_atom": {"mean": -0.125, "standard_error": 0.002, "cells": 6}, "neighbours": {"As": {"As": {"number": 0.417, "median_distance_angstrom": 2.512}, "S": {"number": 1.275, "median_distance_angstrom": 2.273}, "Sb": {"number": 0.05, "median_distance_angstrom": 2.756}, "Se": {"number": 1.267, "median_distance_angstrom": 2.428}}, "S": {"As": {"number": 0.797, "median_distance_angstrom": 2.273}, "Sb": {"number": 1.224, "median_distance_angstrom": 2.494}}, "Sb": {"As": {"number": 0.045, "median_distance_angstrom": 2.756}, "S": {"number": 1.78, "median_distance_angstrom": 2.494}, "Se": {"number": 1.295, "median_distance_angstrom": 2.645}}, "Se": {"As": {"number": 0.974, "median_distance_angstrom": 2.428}, "Sb": {"number": 1.096, "median_distance_angstrom": 2.645}}}, "spectrum": {"note": "Near and below the gap it includes the defect states that so fast a quench leaves.", "photon_energy_ev": [0.6, 1.1, 1.6, 2.1, 2.6, 3.1, 3.6, 4.1, 4.6], "epsilon_2": [0.074, 0.631, 0.683, 2.205, 5.923, 8.923, 10.722, 11.047, 10.716]}, "notes_on_the_results": {"remarks": ["HSE06's highest filled and lowest empty levels at Γ, which may be a defect's, lie 1.02, 1.37, 0.78, 1.55 eV apart in the cells. It puts the six levels on each side of the gap 0.45 eV further apart, on average, than r²SCAN does.", "The cells' own indices are 2.925, 2.999, 2.909, 2.920, and those cells' mean density is 4.309 g/cm³."]}, "run_times": ["melt and quench on a learned NEP in LAMMPS, and an anneal on PET-MAD-S 1.6, 6 runs (100 atoms): 773 to 1,222 s each on 4 vCPUs (AMD EPYC, Intel Xeon).", "r²SCAN+rVV10 relaxation in VASP, 6 runs (100 atoms): 381 to 1,585 s each on 16 vCPUs (AMD EPYC, Intel Xeon).", "r²SCAN response to a field in VASP, 4 runs (100 atoms): 1,327 to 2,372 s each on 16 vCPUs (AMD EPYC).", "r²SCAN+rVV10 force constants in VASP, 4 runs (100 atoms): 417 to 1,131 s each on 16 vCPUs (AMD EPYC, Intel Xeon).", "r²SCAN+rVV10 elastic constants in VASP, 6 runs (100 atoms): 644 to 1,311 s each on 16 vCPUs (AMD EPYC).", "HSE06 levels in VASP, 4 runs (100 atoms): 159 to 230 s each on 16 vCPUs (AMD EPYC).", "r²SCAN optical spectrum in VASP, 4 runs (100 atoms): 390 to 714 s each on 16 vCPUs (AMD EPYC, Intel Xeon)."]}